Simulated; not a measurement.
{"compound": "Lu(C12H24N3)3", "formula": "C36H72LuN9", "g_per_mol": 806.0, "ligands_with_charges_guessed_from_their_bond_lengths": {"C12H24N3": "CC(C)N=C([N-]C(C)C)N1CCCCC1, bound by 2 N in the start"}, "crystal": "This packing is hypothetical. The start is the measured structure of Ce(C12H24N3)3 (at 100 K, Qiao et al., 2018, doi:10.1021/jacs.7b13339; COD 4131936), with its Ce replaced by Lu. A real crystal of the compound, if there is one, may pack or join in another way, which would probably make it less volatile. As it's used here, it's in P-1 and is made of molecules, with 2 C36H72LuN9 in a primitive cell.", "method": "Plane-wave PAW DFT in VASP 6.6.1, at 520 eV, without spin–orbit coupling. rev-vdW-DF2 relaxed the crystal, with its cell and in its starting symmetry unless a mode at Γ proved clearly unstable, and the free molecule. r²SCAN-D4, r²SCAN+rVV10 and, in all but the dearest crystals, PBE0-D4 are single points on those structures. The compound is taken to stay this crystal and to evaporate whole: melting, other crystal forms, the loss of a ligand and decomposition weren't calculated, so a value doesn't show that it can be sublimed. Each molecule is in a cube that keeps it over 9 Å from its images, with a dipole correction. The crystal's k-mesh is 2×2×1 for its energies, in a primitive cell of 10.0×11.7×17.5 Å, and repeats over at least 10.5 Å for its relaxation. PBE0's exact exchange is cut off at 7 Å in both phases. No larger or smaller molecule was tried in the vapour. Its vibrations weren't calculated, so it has no vapour pressure, and the crystal's stability is untested.", "known_errors": ["In a check against measurements, rev-vdW-DF2 met our marks for enthalpies and temperatures, but missed our mark for changes between like compounds. They're mostly halides, carbonyls, cyclopentadienyls and β-diketonates, with no amide or alkoxide. Some vibrations, single points and gases' shapes were redone after its first scores.", "On 69 measured crystals the enthalpy's mean error was 13% in rev-vdW-DF2, 13% in r²SCAN-D4, 19% in r²SCAN+rVV10 and 11% in PBE0-D4, with biases of +8%, +3%, +17% and +3%. Part of that is the measurements', as two of one compound differ by 13% on average, in the 39 that have several. In rev-vdW-DF2 the change between 92 like pairs was off by 14 kJ/mol (81% of its mean size), with the right sign in 40 of the 53 changes of 10 kJ/mol or more.", "On 29, the kelvins at which a measured pressure is reached were off by 8%, 12%, 8% and 12%, in that order of methods, and the pressures by a mean 1.0, 1.6, 1.0 and 1.7 powers of ten. For the 16 metal-organics, hypothetical packings included, log10 of the calculated pressure over the measured one averaged +1.2, +1.9, +0.1 and +2.4, and 9 M(acac)3's entropies of sublimation were 12 to 20% too high, which r²SCAN+rVV10's high enthalpies offset.", "Hypothetical packings were off by 24% in 25 enthalpies and 15% in 6 temperatures, in rev-vdW-DF2. The worst temperature, ZrBr4's, was off by -44%.", "A second DFT program, our DFT code, repeated 44 early crystals' static energies on the same structures. It differed by a mean 1.5% in r²SCAN+rVV10, but was always lower in rev-vdW-DF2: by 4 to 7% for compounds with carbon, and by up to 18% for halides.", "In small crystals, 680 eV (six tested) or finer grids (five) moved the static energies by 0.6% at most. Another 3 Å on the least vacuum and the mesh's least repeat (eleven) moved them by up to 0.3%, or 2% in SbI3. A larger cell for the vibrations moved six crystals' entropies by up to 1.6%, and their lowest optical modes by up to 7%, but in 39 whose first cell had forces of over 0.04 eV/Å it moved the entropy by up to 6%, and in 17 of those a low mode by 10 to 58%. ", "For a random 30 early molecules of over 35 atoms, a longer search of the gas's shapes, from another seed, gained at most 0.6 kJ/mol (0.3% of the static energy). "], "spin": {"net_unpaired_electrons": "0", "about": "No other spin of the crystal's own molecule was calculated. The 4f shell of Lu is held in the core, and isn't counted."}, "sublimation": [{"change": "Lu(C12H24N3)3, crystal → Lu(C12H24N3)3, gas", "static_energy_kJ_per_mol": {"rev-vdW-DF2": 181.4, "r²SCAN-D4": 154.0, "r²SCAN+rVV10": 187.3, "PBE0-D4": 142.9, "range": "44.4 kJ/mol, 27% of their mean size"}, "enthalpy_at_298_K_kJ_per_mol_guessed_as_2RT_less": {"rev-vdW-DF2": 176.4, "r²SCAN-D4": 149.1, "r²SCAN+rVV10": 182.4, "PBE0-D4": 137.9, "range": "44.5 kJ/mol, 28% of their mean size"}}], "parts_of_the_first_static_energy_kJ_per_mol": {"parting_the_rigid_molecules_in_rev-vdW-DF2": 192.7, "their_relaxing_in_the_gas_in_rev-vdW-DF2": -11.3, "the_D4_term_of_r²SCAN-D4": 120.2, "the_D4_term_of_PBE0-D4": 182.2}, "in_rev-vdW-DF2": {"mean_bonds_Å": {"relaxed_crystal": {"Lu–N": 2.321}, "gas": {"Lu–N": 2.314}}, "crystal": {"density_g_per_cm3": 1.327, "short_contacts_between_molecules_Å": {"H···H": 2.17, "C···H": 2.75, "C···C": 3.49}, "space_group": "P-1", "hall_symbol": "-P 1", "cell_Å_and_degrees": [9.991, 11.723, 17.464, 81.513, 85.673, 88.484], "fractional_sites": "Lu 0.3524 0.2635 0.2859; N 0.6022 0.0357 0.1792; N 0.2221 0.5459 0.1359; N 0.2480 0.2457 0.5203; N 0.3952 0.0811 0.2506; N 0.5563 0.2176 0.2244; N 0.2156 0.3416 0.1875; N 0.3381 0.4607 0.2454; N 0.2027 0.2131 0.3922; N 0.4111 0.2703 0.4102; C 0.2348 0.9239 0.2488; C 0.3517 0.9408 0.3689; C 0.6189 0.3845 0.1272; C 0.7787 0.3042 0.2251; C 0.1232 0.1825 0.1346; C 0.2871 0.3138 0.0515; C 0.2896 0.5680 0.3551; C 0.5006 0.6063 0.2682; C 0.0025 0.3369 0.3707; C 0.9958 0.1198 0.3752; C 0.6121 0.1494 0.4339; C 0.6128 0.3617 0.4431; C 0.5474 0.9597 0.1308; C 0.7329 0.9993 0.2071; C 0.0904 0.5607 0.1054; C 0.3273 0.6153 0.0899; C 0.1877 0.1478 0.5711; C 0.2939 0.3358 0.5608; C 0.6451 0.9505 0.0601; C 0.8364 0.9850 0.1400; C 0.0469 0.6878 0.0974; C 0.2901 0.7436 0.0775; C 0.0715 0.1854 0.6248; C 0.1756 0.3823 0.6086; C 0.7826 0.9073 0.0865; C 0.1510 0.7636 0.0461; C 0.1117 0.2843 0.6663; C 0.3639 0.9602 0.2799; C 0.6681 0.2738 0.1756; C 0.1732 0.3060 0.1161; C 0.3529 0.5721 0.2719; C 0.0571 0.2195 0.4071; C 0.5284 0.2528 0.4560; C 0.5185 0.1100 0.2186; C 0.2576 0.4496 0.1887; C 0.2876 0.2417 0.4421; H 0.1495 0.9775 0.2672; H 0.2126 0.8329 0.2712; H 0.2422 0.9344 0.1849; H 0.4487 0.9550 0.3917; H 0.3209 0.8516 0.3913; H 0.2771 0.0012 0.3911; H 0.5479 0.3655 0.0857; H 0.7039 0.4325 0.0945; H 0.5666 0.4403 0.1657; H 0.7405 0.3686 0.2618; H 0.8659 0.3413 0.1881; H 0.8142 0.2286 0.2637; H 0.2052 0.1245 0.1557; H 0.0874 0.1535 0.0826; H 0.0398 0.1756 0.1800; H 0.3267 0.4018 0.0372; H 0.2521 0.2887 0.9980; H 0.3704 0.2550 0.0703; H 0.1810 0.5525 0.3573; H 0.3043 0.6500 0.3772; H 0.3358 0.4974 0.3938; H 0.5579 0.5409 0.3050; H 0.5094 0.6898 0.2894; H 0.5484 0.6146 0.2087; H 0.0435 0.4061 0.3980; H 0.0320 0.3527 0.3079; H 0.8922 0.3412 0.3791; H 0.8856 0.1207 0.3843; H 0.0236 0.1254 0.3124; H 0.0346 0.0366 0.4038; H 0.5545 0.0694 0.4487; H 0.7045 0.1382 0.4651; H 0.6395 0.1621 0.3708; H 0.6468 0.3820 0.3811; H 0.7022 0.3507 0.4770; H 0.5537 0.4361 0.4594; H 0.4490 0.9948 0.1136; H 0.5312 0.8709 0.1626; H 0.7223 0.9151 0.2460; H 0.7655 0.0622 0.2425; H 0.0186 0.5071 0.1453; H 0.0903 0.5324 0.0470; H 0.3442 0.5859 0.0323; H 0.4216 0.5995 0.1186; H 0.2661 0.1031 0.6075; H 0.1553 0.0853 0.5354; H 0.3386 0.4044 0.5175; H 0.3727 0.3025 0.6005; H 0.6044 0.8914 0.0243; H 0.6548 0.0361 0.0241; H 0.9309 0.9491 0.1633; H 0.8593 0.0707 0.1067; H 0.0343 0.7145 0.1558; H 0.9483 0.6974 0.0725; H 0.3675 0.7900 0.0370; H 0.2911 0.7776 0.1331; H 0.0386 0.1106 0.6673; H 0.9849 0.2136 0.5903; H 0.1010 0.4223 0.5687; H 0.2103 0.4503 0.6394; H 0.8546 0.9019 0.0360; H 0.7721 0.8185 0.1183; H 0.1211 0.8556 0.0421; H 0.1546 0.7416 0.9864; H 0.1853 0.2521 0.7091; H 0.0235 0.3162 0.6995; H 0.4467 0.9033 0.2619; H 0.7108 0.2151 0.1355; H 0.0884 0.3602 0.0935; H 0.2984 0.6394 0.2347; H 0.0287 0.2104 0.4700; H 0.4967 0.2329 0.5184"}, "gas": {"Lu(C12H24N3)3": {"search": "The learned potential OrbMol-v2 relaxed 40 shaken starts, with any groups turned, and no other isomer tried. DFT relaxed the shape that it has in the crystal's start, and the potential's lowest. The first ended lower, by 0.6 kJ/mol.", "ligand_atoms_at_bonding_distance": "Lu has 6 N", "dipole_D": 0.15, "structure_Å": "Lu -0.017 -0.055 -0.079; N -2.501 -2.795 -1.946; N -0.463 0.716 3.968; N 2.985 2.004 -2.058; N -0.333 -2.093 -1.134; N -2.083 -0.666 -0.920; N 0.105 -0.749 2.128; N -0.638 1.341 1.657; N 2.221 0.330 -0.517; N 0.651 1.519 -1.642; C 1.191 -4.019 -1.034; C 1.417 -2.293 -2.851; C -3.749 -0.290 0.853; C -3.950 0.865 -1.375; C 1.349 -2.694 2.976; C -1.051 -2.917 2.256; C 0.495 3.501 1.323; C -2.016 3.365 1.447; C 3.352 0.656 1.645; C 4.077 -1.169 0.071; C -0.596 1.053 -3.710; C -0.749 3.303 -2.594; C -2.408 -4.221 -1.672; C -3.305 -2.445 -3.112; C 0.514 0.261 4.945; C -1.724 1.185 4.531; C 4.041 1.314 -2.791; C 2.891 3.433 -2.316; C -3.811 -4.808 -1.488; C -4.716 -3.032 -3.029; C 0.814 1.385 5.941; C -1.510 2.285 5.574; C 5.411 1.956 -2.556; C 4.227 4.108 -1.993; C -4.666 -4.534 -2.729; C -0.477 1.850 6.620; C 5.355 3.467 -2.808; C 0.435 -3.041 -1.939; C -3.497 -0.410 -0.656; C -0.009 -1.989 2.895; C -0.699 2.770 1.954; C 3.506 0.249 0.173; C 0.160 2.106 -2.888; C -1.639 -1.860 -1.351; C -0.342 0.427 2.599; C 1.956 1.288 -1.424; H 1.887 -3.465 -0.384; H 1.778 -4.737 -1.630; H 0.503 -4.585 -0.387; H 0.873 -1.672 -3.578; H 2.051 -3.001 -3.410; H 2.064 -1.633 -2.251; H -3.543 -1.248 1.355; H -4.796 -0.012 1.058; H -3.086 0.474 1.289; H -3.380 1.732 -1.005; H -5.020 1.059 -1.196; H -3.787 0.796 -2.462; H 1.705 -2.936 1.962; H 1.273 -3.634 3.546; H 2.107 -2.057 3.457; H -2.049 -2.454 2.279; H -1.104 -3.878 2.796; H -0.788 -3.113 1.204; H 1.439 3.147 1.763; H 0.423 4.589 1.489; H 0.526 3.307 0.239; H -2.090 3.243 0.354; H -2.077 4.441 1.676; H -2.886 2.864 1.900; H 3.040 1.709 1.723; H 2.583 0.034 2.131; H 4.304 0.537 2.189; H 5.054 -1.238 0.576; H 3.393 -1.888 0.549; H 4.207 -1.477 -0.979; H 0.083 0.245 -4.021; H -1.035 1.503 -4.616; H -1.404 0.609 -3.106; H -1.613 2.977 -1.993; H -1.130 3.749 -3.526; H -0.219 4.083 -2.027; H -1.796 -4.362 -0.769; H -1.910 -4.767 -2.505; H -2.807 -2.841 -4.028; H -3.328 -1.351 -3.208; H 1.422 -0.049 4.409; H 0.143 -0.620 5.517; H -2.245 0.328 5.018; H -2.370 1.528 3.710; H 3.811 1.353 -3.881; H 4.037 0.255 -2.500; H 2.079 3.843 -1.699; H 2.644 3.642 -3.381; H -3.731 -5.892 -1.301; H -4.279 -4.350 -0.598; H -5.247 -2.841 -3.977; H -5.280 -2.518 -2.231; H 1.284 2.228 5.403; H 1.539 1.023 6.690; H -2.474 2.525 6.054; H -1.157 3.203 5.072; H 6.155 1.478 -3.215; H 5.729 1.770 -1.515; H 4.434 4.001 -0.913; H 4.153 5.186 -2.213; H -5.683 -4.936 -2.599; H -4.222 -5.064 -3.594; H -0.275 2.671 7.327; H -0.891 1.013 7.215; H 5.169 3.650 -3.884; H 6.324 3.934 -2.571; H -0.239 -3.620 -2.596; H -4.106 -1.255 -1.022; H -0.356 -1.773 3.921; H -0.638 2.929 3.045; H 4.223 0.951 -0.286; H 1.007 2.451 -3.508"}}}, "run_times": ["r²SCAN single point on a molecule, to choose its spin, in VASP (118 atoms): 216 s on 32 vCPUs (Intel Xeon).", "rev-vdW-DF2 relaxation of a crystal and its cell in VASP (236 atoms): 1,951 s on 32 vCPUs (AMD EPYC).", "single points on a crystal, up to r²SCAN+rVV10, in VASP (236 atoms): 2,721 s on 32 vCPUs (AMD EPYC).", "single points on a crystal, up to PBE0, in VASP (236 atoms): 38,661 s on 32 vCPUs (AMD EPYC).", "rev-vdW-DF2 single point on a molecule in its crystal's shape, in VASP (118 atoms): 309 s on 32 vCPUs (AMD EPYC).", "a search of a molecule's shapes, with the learned potential OrbMol-v2 (118 atoms): 652 s on 8 vCPUs (Intel Xeon).", "rev-vdW-DF2 relaxation of a molecule in VASP, 2 runs (118 atoms): 4,111 to 7,521 s each on 32 vCPUs (AMD EPYC).", "single points on a molecule, up to r²SCAN+rVV10, in VASP (118 atoms): 1,770 s on 32 vCPUs (AMD EPYC).", "single points on a molecule, up to PBE0, in VASP (118 atoms): 4,045 s on 32 vCPUs (AMD EPYC)."]}